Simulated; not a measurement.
{"formula": "Ba2Y2O5", "space_group": "C2/m", "property": "band gap", "method": {"name": "HSE06, without phonons or spin–orbit coupling, but for the values that name the coupling", "program": "dft"}, "notes": ["HSE06's band edges were sought on its k-mesh, at points where the ground state's bands lie at or near their edges, and where its own levels pointed to a narrower gap. So a place that symmetry doesn't fix is usually taken from those bands, and is only rough.", "Coordinates of k are in the reciprocal axes of the conventional cell."], "caution": "The crystal's structure or ground state is in some doubt; see the notes after the results.", "values": {"band_gap_eV": 4.35, "gap_type": "indirect", "valence_top_at": "zone-boundary point k = (1, 0, 0)", "conduction_bottom_at": "near k = (1, 0.33, 0)", "least_direct_gap_eV": 4.52, "least_direct_gap_at": "near k = (1, 0.29, 0)", "band_gap_with_spin_orbit_eV": 4.35}, "structure": {"cell": {"a": 12.346, "b": 4.299, "c": 7.082, "beta": 123.71}, "sites": [["Ba", "4i", 0.3702, 0, 0.0214], ["Y", "4i", 0.1125, 0, 0.4132], ["O", "2a", 0, 0, 0], ["O", "4i", 0.1133, 0, 0.7265], ["O", "4i", 0.3442, 0, 0.6188]], "relaxed_in": "r²SCAN", "starting_structure": "a calculated one from the Alexandria database"}, "ground_state": {"method": "r²SCAN", "program": "dft", "energy_above_hull_meV_per_atom": 56, "band_gap_eV": 3.34, "magnetic_order": "none"}, "notes_on_the_results": {"notes": ["Spin–orbit coupling doesn't change the gap in r²SCAN on this structure, and so is taken not to change HSE06's.", "The remaining notes are on the crystal's structure and ground state.", "Another structure of this formula, one built by analogy in space group Pbam, lies 5 meV per atom below the crystal."], "on_the_method": {"known_error": "In our tests on crystals other than halides to which it gave 4 to 6 eV, HSE06 missed 14 measured band gaps by 0.4 eV on average, nearly always too narrow, and 28 edges of absorption by as much, either way."}}, "run_times": {"this_property": ["HSE06 single point with band energies (9 atoms, 36 k-points, bands at 3 k-points): 7 s on 16 vCPUs (AMD EPYC 9R45).", "r²SCAN+SOC single point with band energies (9 atoms, 72 k-points, with a search for the band edges over many further k-points): 13 s on 16 vCPUs (AMD EPYC).", "Together these used 5.3 vCPU-minutes.", "Of these, the runs added for a study of the band edges with spin–orbit coupling (methods run: r²SCAN+SOC) used 3.5 vCPU-minutes.", "A calculation may also rest on runs that weren't added for it."]}}